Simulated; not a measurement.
{"formula": "Tl2CdNiF6", "space_group": "Fm-3m", "property": "effective masses", "method": {"name": "r²SCAN+U without spin–orbit coupling or phonons, as the bare bands' conductivity masses, averaged over each edge's carriers at 300 K", "program": "The DFT code and BoltzTraP2 26.3.1", "known_error": "We have no test on magnets, whose masses depend strongly on the functional and the U."}, "notes": ["The distance to the next band is the least at one k-point, among the states within 0.1 eV of the edge.", "The masses are averaged over magnetic domains.", "Spin–orbit coupling on its heavy atoms can change the masses markedly.", "The moments are held in their order, which a real crystal may have lost at 300 K. Another order, even of nearly the same energy, can halve or double a heavy mass.", "These masses can depend strongly on the U, and with the same U two codes differed by a quarter in one of our tests. Real carriers in such a crystal may hop as small polarons, which are left out.", "The remaining notes are on the crystal's structure and ground state.", "In our tests on five chlorides and bromides, the gap in r²SCAN with a U was up to 1.5 eV too narrow. We have tested no fluoride, whose gap may be several eV too narrow.", "With spin–orbit coupling a gap in r²SCAN+U is usually too narrow, so it needn't be nearer the real one than the gap without.", "r²SCAN+U can choose the wrong magnetic order, or give one to a crystal that really has none."], "values": {"electron_mass_mₑ": 0.64, "electron_density_of_states_mass_mₑ": 0.67, "effective_density_of_conduction_states_at_300_K_per_cm3": 1.4e+19, "distance_to_the_next_conduction_band_of_its_spin_eV": 0.29, "hole_mass_mₑ": 2.7, "hole_density_of_states_mass_mₑ": 6.4, "effective_density_of_valence_states_at_300_K_per_cm3": 4.1e+20, "distance_to_the_next_valence_band_of_its_spin_eV": 0.0}, "structure": {"cell": {"a": 8.478}, "sites": [["Tl", "8c", 0.25, 0.25, 0.25], ["Cd", "4a", 0, 0, 0], ["Ni", "4b", 0.5, 0.5, 0.5], ["F", "24e", 0.2623, 0, 0]], "relaxed_in": "r²SCAN+U (U = 2.4 eV on Ni)", "starting_structure": "a calculated one from the Alexandria database"}, "ground_state": {"method": "r²SCAN+U", "program": "dft", "energy_above_hull_meV_per_atom": 0, "magnetic_order": "antiferromagnetic"}, "notes_on_the_results": {"notes": ["Two bands of one spin meet at the valence top, to within 5 meV.", "The magnetic cell is twice as large as the crystal's primitive cell. That folds the bands, so the next band can be the same one, brought from another wavevector."]}, "run_times": {"this_property": ["r²SCAN+U single point with band energies, 5 runs (20 atoms, 216 k-points, spin-polarised): from 23 s (bands at 30 k-points) to 64 s (bands at 320 k-points) on 16 vCPUs, summing to 3.8 min.", "BoltzTraP2, band interpolation and Boltzmann transport (20 atoms, 16 bands, 451 irreducible k-points): 9 s on 4 vCPUs (AMD EPYC).", "Together these used 61 vCPU-minutes."]}}